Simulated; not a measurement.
{"formula": "CoGa2O4", "space_group": "Imma", "property": "band gap", "method": {"name": "HSE06, without phonons or spin–orbit coupling", "program": "dft", "known_error": "In our tests on 44 magnetic insulators of 3d metals, HSE06 missed the measured gap, mostly an edge of absorption, by 0.7 eV on average, and was usually too wide."}, "notes": ["Whether the gap is direct is judged in the zone of the magnetic cell, which is twice as large as the crystal's primitive cell and folds its bands.", "Excitations within a partly filled d shell can absorb light far below this gap.", "The remaining notes are on the crystal's structure and ground state.", "r²SCAN+U can choose the wrong magnetic order, or give one to a crystal that really has none."], "values": {"band_gap_eV": 2.62, "gap_type": "direct", "least_direct_gap_eV": 2.62, "sizes_of_the_largest_moments_within_atomic_spheres_μB": {"Co": 2.6}}, "measured": ["Measured on CoGa2O4 (spinel, Fd-3m): band gap 3.55 eV.", "Measured on CoGa2O4 (Fd-3m): optical gap 3.55 eV (single crystal, melt-grown bulk, ellipsometry).", "Measured on CoGa2O4 (spinel, Fd-3m): optical gap 3.55 eV (single crystal, pseudo-direct, optical absorption)."], "structure": {"cell": {"a": 5.794, "b": 5.936, "c": 8.355}, "sites": [["Co", "4c", 0.25, 0.25, 0.25], ["Ga", "4a", 0, 0, 0], ["Ga", "4e", 0, 0.25, 0.6345], ["O", "8h", 0, 0.0043, 0.235], ["O", "8i", 0.2349, 0.25, 0.9978]], "relaxed_in": "r²SCAN+U (U = 2.3 eV on Co)", "starting_structure": "a calculated one from the Alexandria database"}, "ground_state": {"method": "r²SCAN+U", "program": "dft", "energy_above_hull_meV_per_atom": 22, "band_gap_eV": 1.7, "magnetic_order": "antiferromagnetic"}, "notes_on_the_results": {"notes": ["The remaining notes are on the crystal's structure and ground state.", "The crystal lies 22 meV per atom above another structure of this formula, one from the Materials Project in space group Fd-3m."]}, "run_times": {"this_property": ["HSE06 single point with band energies (28 atoms, 24 k-points, bands at 4 k-points, spin-polarised): 82 s on 16 vCPUs (AMD EPYC)."]}}